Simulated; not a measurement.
{"formula": "Li2Sr8B20O36(B2O5)(OH)2", "space_group": "P-1", "property": "band gap under pressure", "method": {"name": "r²SCAN, from cells of slightly less and more volume with the shape and atoms relaxed, at 0 K", "program": "dft", "known_error": "In our tests of r²SCAN on nine mostly stiff crystals without moments, the gap's dE/d ln V was on average 1.0 eV from the measured one and its dE/dP 7 meV per GPa, though a soft crystal's error per GPa can be many times that."}, "notes": ["The remaining notes are on the crystal's structure and ground state.", "The gap in r²SCAN is typically 20 to 30% too narrow, by our tests."], "caution": "Some of these results are doubtful; see the notes after them.", "structure": {"cell": {"a": 6.483, "b": 8.463, "c": 14.874, "alpha": 101.26, "beta": 93.97, "gamma": 90.54}, "sites": [["Li", "2i", 0.3527, 0.6848, 0.974], ["Sr", "2i", 0.0405, 0.5989, 0.7681], ["Sr", "2i", 0.1195, 0.0727, 0.7202], ["Sr", "2i", 0.3556, 0.0251, 0.1186], ["Sr", "2i", 0.4874, 0.619, 0.3954], ["H", "2i", 0.431, 0.0114, 0.5604], ["B", "2i", 0.0394, 0.6806, 0.0775], ["B", "2i", 0.0601, 0.3193, 0.5614], ["B", "2i", 0.1207, 0.9327, 0.9253], ["B", "2i", 0.1585, 0.2355, 0.3965], ["B", "2i", 0.2081, 0.7073, 0.5639], ["B", "2i", 0.2358, 0.3441, 0.0412], ["B", "2i", 0.3237, 0.3528, 0.8792], ["B", "2i", 0.3605, 0.7328, 0.1966], ["B", "2i", 0.3686, 0.9916, 0.3268], ["B", "2i", 0.464, 0.4469, 0.19], ["B", "2i", 0.4724, 0.2752, 0.3198], ["O", "1a", 0, 0, 0], ["O", "2i", 0.0247, 0.3431, 0.0164], ["O", "2i", 0.0274, 0.9106, 0.8393], ["O", "2i", 0.0714, 0.7517, 0.6288], ["O", "2i", 0.0964, 0.3232, 0.8575], ["O", "2i", 0.1198, 0.3447, 0.6504], ["O", "2i", 0.1506, 0.6939, 0.4709], ["O", "2i", 0.1997, 0.3102, 0.495], ["O", "2i", 0.206, 0.0671, 0.3808], ["O", "2i", 0.2439, 0.7076, 0.0989], ["O", "2i", 0.2625, 0.3259, 0.3385], ["O", "2i", 0.2692, 0.866, 0.2539], ["O", "2i", 0.2976, 0.335, 0.1296], ["O", "2i", 0.3188, 0.896, 0.9474], ["O", "2i", 0.3489, 0.5863, 0.2318], ["O", "2i", 0.372, 0.5136, 0.865], ["O", "2i", 0.3727, 0.343, 0.9771], ["O", "2i", 0.4081, 0.6751, 0.5837], ["O", "2i", 0.4281, 0.2266, 0.8212], ["O", "2i", 0.4378, 0.6319, 0.7403], ["O", "2i", 0.4768, 0.0879, 0.6151], ["O", "2i", 0.489, 0.1049, 0.2866]], "relaxed_in": "r²SCAN", "starting_structure": "a calculated one from the Materials Project"}, "values": {"gap_slope_with_pressure_meV_per_GPa": null, "gap_slope_with_log_volume_eV": null, "least_direct_gap_slope_with_log_volume_eV": null, "hydrostatic_bulk_modulus_GPa": 78.5}, "ground_state": {"method": "r²SCAN", "program": "dft", "energy_above_hull_meV_per_atom": 0, "band_gap_eV": 4.92, "magnetic_order": "none"}, "notes_on_the_results": {"notes": ["With 2% less and more volume (steps of 0.02 in ln V), and the shape and atoms relaxed, the pressure changes by +1.61 and −1.53 GPa, which is a bulk modulus of 78.5 GPa. Each 1% of volume changes a by 0.23%, b by 0.38% and c by 0.38%, and the angles too.", "The r²SCAN gap changes by +139 meV when squeezed and by −115 meV when stretched. Those make no single slope. The squeezed side alone gives a dE/d ln V of −6.97 eV and the stretched side −5.75, and neither counts as a result.", "The least direct gap changes by +141 meV when squeezed and by −116 meV when stretched. Those make no single slope. The squeezed side alone gives a dE/d ln V of −7.04 eV and the stretched side −5.79, and neither counts as a result."]}, "run_times": {"this_property": ["r²SCAN relaxation in a fixed cell, 11 runs (77 atoms, 48 k-points): from 88 s (9 steps) to 5.5 min (8 steps) on 16 vCPUs, summing to 37 min.", "r²SCAN single point with band energies, 3 runs (77 atoms): from 18 s (12 k-points, bands at 42 k-points) to 55 s (18 k-points, bands at 42 k-points) on 16 vCPUs, summing to 1.9 min.", "Together these used 10 vCPU-hours."]}}